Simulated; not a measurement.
{"material": "Ta(110) on N-ended Ta₂N(0001) (ε-Fe₂N structure)", "family": "metal films on conducting carbides and nitrides", "design": {"metal": "Ta(110)", "substrate": "Ta2N(0001):N"}, "interface": "Ta(110) on N-ended Ta₂N(0001) (ε-Fe₂N structure)", "metal_structure": "bcc", "model": "A clean film on a clean face, at 0 K. It is strained to a common cell with at least six of its atoms to a layer, and never to a smaller one or a multiple of that, even where the two lattices match, so it usually meets the face at many different sites. The work of adhesion is the work to part them, or twice the metal's surface energy if that is less. The contact angle follows from it by the Young–Dupré equation.", "method": "r²SCAN+rVV10 with PAW at 450 eV, in the DFT code. The learned potential PET-MAD searched for the face's reconstruction and the film's placing, and DFT relaxed the lowest that it found, with the ceramic's lower half held and the film's outer layers rigid. There is no dipole correction. Each material's crystal and surface energy, and an insulator's band edges, were calculated once beforehand, and aren't among this design's timed runs.", "check_against_measurements": {"summary": "The work of adhesion was compared with published wetting, mostly read at second hand (Samsonov 1980, Xiao 1996, Nicholas 1998, Frage 2002, and others). Nearly all is of liquid drops, whose works were divided by 0.78, the median ratio of the liquids' measured tensions to the calculated surface energies. Only six pairs on these crystals were scored, too few for a verdict. Changes between Ag, Cu, Co and Ni on TiN were 0.89 J/m² off, against 1.68 for predicting none. The one change of substrate was 2.7 J/m² off, against a single doubtful angle for Co on ZrN, so the least change is supported only for a change of metal. On TiN and TiC, Ag, Cu, Co and Sn came out 0.5 to 1.2 J/m² too high. Pairs that reacted in the laboratory or were disputed were left out, though some are allowed here, such as Co on TiC. The angle was not scored, and the height is unchecked. Those six are all on the rock salt structure. Two that were found later, Cu on Mo₂C and Ag on Ti₂SnC, were missed by 0.1 and 0.2 J/m². The second was calculated to wet fully, so its value is just twice silver's surface energy. The other structures are unchecked, as are films of Sb, Bi and compounds.", "properties": {"work of adhesion": {"bar": "missed, with an error in a change of 1.30 J/m² where at most 0.45 was allowed, on 4 independent changes where 8 were needed", "least_change_taken_as_resolved": "1.5 J/m²"}}}, "warnings": ["This face's ending names its highest atoms, or an ionic crystal's highest cation, which needn't make up its whole outer plane."], "work_of_adhesion_J_per_m2": 5.19, "work_to_part_J_per_m2": 5.19, "work_to_part_before_sides_relax_J_per_m2": 6.88, "work_to_part_by_PET_MAD_J_per_m2": 4.78, "given_back_as_sides_relax_J_per_m2": {"film": 0.28, "ceramic": 1.4}, "contact_angle_degrees": 35, "metal_surface_energy_J_per_m2": 2.86, "ceramic_surface_energy_mean_of_both_faces_J_per_m2": 3.24, "first_layer_above_highest_ceramic_atom_angstrom": 1.32, "first_layer_to_nearest_ceramic_atom": {"Ta–Ta": {"least_angstrom": 2.87, "mean_angstrom": 2.99, "film_atoms": 13, "film_atoms_near_the_least": 13, "near_means_within_angstrom": 0.35}, "Ta–N": {"least_angstrom": 2.05, "mean_angstrom": 2.16, "film_atoms": 13, "film_atoms_near_the_least": 12, "near_means_within_angstrom": 0.35}}, "in_the_top_angstrom_of_a_cell_of_the_bare_face": "2 N and 3 Ta", "area_angstrom2": 96.5, "film_principal_strains": [0.0055, -0.0383], "angle_as_laid_between_film_shortest_in_plane_bond_and_face_shortest_repeat_degrees": 21.8, "k_mesh": [5, 2, 1], "crystals": ["Ta₂N is indexed in P-31m, with a = 5.279 Å, c = 4.921 Å, as DFT relaxed it. It started from the Materials Project's entry mp-1079438, which PET-MAD relaxed first."], "structure_relaxed_by_PET_MAD": {"cell_angstrom": [[5.279, 0.0, 0.0], [-0.0, 18.287, 0.0], [0.0, 0.0, 28.105]], "elements": ["Ta", "Ta", "Ta", "Ta", "Ta", "Ta", "Ta", "Ta", "Ta", "Ta", "Ta", "Ta", "N", "N", "N", "N", "Ta", "Ta", "Ta", "Ta", "Ta", "Ta", "Ta", "Ta", "Ta", "Ta", "Ta", "Ta", "N", "N", "N", "N", "N", "N", "N", "N", "Ta", "Ta", "Ta", "Ta", "Ta", "Ta", "Ta", "Ta", "Ta", "Ta", "Ta", "Ta", "N", "N", "N", "N", "Ta", "Ta", "Ta", "Ta", "Ta", "Ta", "Ta", "Ta", "Ta", "Ta", "Ta", "Ta", "N", "N", "N", "N", "N", "N", "N", "N", "Ta", "Ta", "Ta", "Ta", "Ta", "Ta", "Ta", "Ta", "Ta", "Ta", "Ta", "Ta", "Ta", "Ta", "Ta", "Ta", "Ta", "Ta", "Ta", "Ta", "Ta", "Ta", "Ta", "Ta", "Ta", "Ta", "Ta", "Ta", "Ta", "Ta", "Ta", "Ta", "Ta", "Ta", "Ta", "Ta", "Ta", "Ta", "Ta", "Ta", "Ta", "Ta", "Ta", "Ta", "Ta", "Ta", "Ta", "Ta", "Ta", "Ta", "Ta", "Ta"], "positions_angstrom": [[1.722, 2.978, 5.5], [4.362, 7.549, 5.5], [1.722, 12.121, 5.5], [4.362, 16.693, 5.5], [4.36, 1.595, 5.501], [1.721, 6.167, 5.501], [4.36, 10.738, 5.501], [1.721, 15.31, 5.501], [1.843, 18.286, 5.504], [4.483, 4.571, 5.504], [1.843, 9.143, 5.504], [4.482, 13.714, 5.504], [0.001, 0.0, 6.625], [2.64, 4.572, 6.625], [0.001, 9.144, 6.625], [2.64, 13.715, 6.625], [0.874, 1.514, 7.87], [3.513, 6.085, 7.87], [0.874, 10.657, 7.87], [3.513, 15.229, 7.87], [3.513, 3.058, 7.87], [0.874, 7.63, 7.87], [3.513, 12.202, 7.87], [0.874, 16.774, 7.87], [3.531, 0.0, 7.868], [0.892, 4.572, 7.868], [3.531, 9.143, 7.868], [0.892, 13.715, 7.868], [2.639, 1.524, 9.115], [5.279, 6.096, 9.115], [2.639, 10.667, 9.115], [5.279, 15.239, 9.115], [-0.0, 3.048, 9.115], [2.64, 7.62, 9.115], [-0.0, 12.191, 9.115], [2.639, 16.763, 9.115], [1.788, 3.042, 10.39], [4.412, 7.625, 10.345], [1.73, 12.179, 10.35], [4.366, 16.765, 10.382], [4.422, 1.508, 10.407], [1.795, 6.1, 10.357], [4.388, 10.675, 10.367], [1.722, 15.24, 10.374], [1.767, 0.004, 10.395], [4.449, 4.58, 10.346], [1.764, 9.144, 10.361], [4.359, 13.718, 10.385], [0.023, 0.013, 11.634], [2.738, 4.588, 11.565], [-0.01, 9.127, 11.562], [2.54, 13.682, 11.591], [1.074, 1.5, 12.885], [3.6, 6.1, 12.843], [0.807, 10.608, 12.836], [3.331, 15.165, 12.862], [3.75, 3.092, 12.759], [0.918, 7.622, 12.78], [3.393, 12.115, 12.784], [0.76, 16.665, 12.778], [3.604, -0.02, 12.965], [1.027, 4.636, 12.797], [3.5, 9.106, 12.777], [0.71, 13.63, 12.802], [2.974, 1.738, 14.049], [0.136, 6.157, 14.052], [2.575, 10.599, 14.034], [-0.264, 15.14, 14.088], [0.297, 3.198, 14.032], [2.692, 7.643, 14.045], [-0.148, 12.086, 14.028], [2.347, 16.74, 14.1], [7.474, 3.316, 15.344], [4.996, 1.858, 15.499], [7.984, 0.503, 15.679], [7.169, 6.185, 15.384], [4.69, 4.686, 15.388], [7.039, 9.083, 15.379], [4.486, 7.679, 15.359], [6.838, 12.025, 15.383], [9.545, 10.569, 15.377], [6.51, 14.832, 15.516], [9.37, 13.424, 15.393], [5.768, 17.537, 15.476], [8.869, 16.143, 15.6], [9.08, 2.732, 17.841], [6.678, 1.345, 17.903], [4.344, -0.103, 17.93], [8.719, 5.552, 17.819], [6.256, 4.141, 17.815], [8.418, 8.385, 17.814], [5.926, 6.97, 17.814], [8.112, 11.203, 17.83], [5.62, 9.79, 17.825], [7.765, 13.993, 17.877], [5.31, 12.612, 17.831], [7.246, 16.801, 17.936], [4.891, 15.385, 17.941], [7.815, 3.447, 20.274], [5.379, 2.04, 20.274], [8.221, 0.634, 20.274], [7.409, 6.26, 20.274], [4.973, 4.854, 20.274], [7.003, 9.074, 20.274], [4.567, 7.667, 20.274], [6.597, 11.887, 20.274], [9.439, 10.48, 20.274], [6.191, 14.7, 20.274], [9.033, 13.294, 20.274], [5.785, 17.514, 20.274], [8.627, 16.107, 20.274], [9.236, 2.744, 22.605], [6.8, 1.337, 22.605], [4.364, -0.07, 22.605], [8.83, 5.557, 22.605], [6.394, 4.15, 22.605], [8.424, 8.37, 22.605], [5.988, 6.964, 22.605], [8.018, 11.184, 22.605], [5.582, 9.777, 22.605], [7.612, 13.997, 22.605], [5.176, 12.59, 22.605], [7.206, 16.81, 22.605], [4.77, 15.404, 22.605]]}, "structure_relaxed_by_DFT": {"cell_angstrom": [[5.279, 0.0, 0.0], [-0.0, 18.287, 0.0], [0.0, 0.0, 28.105]], "elements": ["Ta", "Ta", "Ta", "Ta", "Ta", "Ta", "Ta", "Ta", "Ta", "Ta", "Ta", "Ta", "N", "N", "N", "N", "Ta", "Ta", "Ta", "Ta", "Ta", "Ta", "Ta", "Ta", "Ta", "Ta", "Ta", "Ta", "N", "N", "N", "N", "N", "N", "N", "N", "Ta", "Ta", "Ta", "Ta", "Ta", "Ta", "Ta", "Ta", "Ta", "Ta", "Ta", "Ta", "N", "N", "N", "N", "Ta", "Ta", "Ta", "Ta", "Ta", "Ta", "Ta", "Ta", "Ta", "Ta", "Ta", "Ta", "N", "N", "N", "N", "N", "N", "N", "N", "Ta", "Ta", "Ta", "Ta", "Ta", "Ta", "Ta", "Ta", "Ta", "Ta", "Ta", "Ta", "Ta", "Ta", "Ta", "Ta", "Ta", "Ta", "Ta", "Ta", "Ta", "Ta", "Ta", "Ta", "Ta", "Ta", "Ta", "Ta", "Ta", "Ta", "Ta", "Ta", "Ta", "Ta", "Ta", "Ta", "Ta", "Ta", "Ta", "Ta", "Ta", "Ta", "Ta", "Ta", "Ta", "Ta", "Ta", "Ta", "Ta", "Ta", "Ta", "Ta"], "positions_angstrom": [[1.722, 2.978, 5.5], [4.362, 7.549, 5.5], [1.722, 12.121, 5.5], [4.362, 16.693, 5.5], [4.36, 1.595, 5.501], [1.721, 6.167, 5.501], [4.36, 10.738, 5.501], [1.721, 15.31, 5.501], [1.843, 18.286, 5.504], [4.483, 4.571, 5.504], [1.843, 9.143, 5.504], [4.482, 13.714, 5.504], [0.001, 0.0, 6.625], [2.64, 4.572, 6.625], [0.001, 9.144, 6.625], [2.64, 13.715, 6.625], [0.874, 1.514, 7.87], [3.513, 6.085, 7.87], [0.874, 10.657, 7.87], [3.513, 15.229, 7.87], [3.513, 3.058, 7.87], [0.874, 7.63, 7.87], [3.513, 12.202, 7.87], [0.874, 16.774, 7.87], [3.531, 0.0, 7.868], [0.892, 4.572, 7.868], [3.531, 9.143, 7.868], [0.892, 13.715, 7.868], [2.639, 1.524, 9.115], [5.279, 6.096, 9.115], [2.639, 10.667, 9.115], [5.279, 15.239, 9.115], [0.0, 3.048, 9.115], [2.64, 7.62, 9.115], [0.0, 12.191, 9.115], [2.639, 16.763, 9.115], [1.782, 3.053, 10.376], [4.408, 7.624, 10.352], [1.732, 12.183, 10.363], [4.374, 16.753, 10.375], [4.417, 1.51, 10.39], [1.788, 6.107, 10.358], [4.39, 10.676, 10.362], [1.734, 15.225, 10.366], [1.772, 0.001, 10.372], [4.434, 4.582, 10.338], [1.76, 9.148, 10.357], [4.367, 13.72, 10.388], [0.043, 0.007, 11.599], [2.725, 4.587, 11.557], [-0.009, 9.126, 11.558], [2.556, 13.687, 11.597], [1.072, 1.533, 12.815], [3.596, 6.099, 12.8], [0.814, 10.616, 12.806], [3.368, 15.19, 12.841], [3.734, 3.085, 12.747], [0.918, 7.609, 12.767], [3.414, 12.114, 12.778], [0.822, 16.664, 12.723], [3.624, 0.007, 12.898], [1.005, 4.621, 12.782], [3.494, 9.101, 12.765], [0.734, 13.636, 12.804], [2.942, 1.714, 14.016], [0.114, 6.141, 14.026], [2.575, 10.592, 14.009], [-0.238, 15.207, 14.082], [0.274, 3.167, 14.012], [2.691, 7.622, 14.02], [-0.132, 12.076, 14.012], [2.386, 16.837, 14.06], [7.434, 3.296, 15.303], [4.948, 1.799, 15.443], [7.948, 0.443, 15.602], [7.158, 6.162, 15.337], [4.662, 4.665, 15.351], [7.028, 9.073, 15.327], [4.479, 7.666, 15.313], [6.855, 12.018, 15.342], [9.562, 10.551, 15.328], [6.527, 14.789, 15.494], [9.363, 13.432, 15.356], [5.73, 17.474, 15.454], [8.832, 16.116, 15.598], [9.09, 2.736, 17.789], [6.677, 1.337, 17.839], [4.32, -0.107, 17.87], [8.72, 5.562, 17.76], [6.26, 4.153, 17.772], [8.409, 8.384, 17.758], [5.929, 6.973, 17.764], [8.114, 11.176, 17.778], [5.618, 9.781, 17.771], [7.743, 13.962, 17.848], [5.288, 12.585, 17.783], [7.215, 16.778, 17.888], [4.87, 15.364, 17.899], [7.818, 3.451, 20.171], [5.381, 2.045, 20.171], [8.224, 0.638, 20.171], [7.412, 6.265, 20.171], [4.975, 4.858, 20.171], [7.006, 9.078, 20.171], [4.569, 7.671, 20.171], [6.599, 11.891, 20.171], [9.442, 10.485, 20.171], [6.193, 14.705, 20.171], [9.036, 13.298, 20.171], [5.787, 17.518, 20.171], [8.63, 16.111, 20.171], [9.239, 2.748, 22.501], [6.802, 1.341, 22.501], [4.366, -0.066, 22.501], [8.833, 5.561, 22.501], [6.396, 4.155, 22.501], [8.427, 8.375, 22.501], [5.99, 6.968, 22.501], [8.021, 11.188, 22.501], [5.584, 9.781, 22.501], [7.615, 14.001, 22.501], [5.178, 12.595, 22.501], [7.208, 16.815, 22.501], [4.772, 15.408, 22.501]]}, "notes_on_the_results": {"warnings": ["The ceramic's top, from which the height is taken, is at its highest N, and 0.35 Å above the bare face's. Of the atoms in its outer 1 Å, 8 of 8 N have risen by 0.28 to 0.36 Å. The rest have kept their heights within 0.1 Å."]}, "run_times": ["search of a film's placings with PET-MAD (124 atoms): 108 s on 16 vCPUs (AMD EPYC).", "r²SCAN+rVV10 relaxation of a slab, 6 runs (52 to 124 atoms): 67 to 990 s each on 16 vCPUs (AMD EPYC, Intel Xeon)."]}